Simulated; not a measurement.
{"formula": "ThP4O12", "space_group": "P-1", "property": "band gap", "method": {"name": "HSE06, without phonons or spin–orbit coupling, but for the values that name the coupling", "program": "dft"}, "notes": ["The change that spin–orbit coupling makes to the gap is from HSE06 made self-consistent with it.", "HSE06's band edges weren't searched for again with the coupling, so its gap with that may really be narrower."], "caution": "The crystal's structure or ground state is in some doubt; see the notes after the results.", "values": {"band_gap_eV": 7.69, "gap_type": "direct", "valence_top_at": "Γ", "conduction_bottom_at": "Γ", "least_direct_gap_eV": 7.69, "band_gap_with_spin_orbit_eV": 7.69, "least_direct_gap_with_spin_orbit_eV": 7.69}, "structure": {"cell": {"a": 8.272, "b": 8.814, "c": 14.698, "alpha": 78.44, "beta": 74.81, "gamma": 62.29}, "sites": [["Th", "2i", 0.0926, 0.1609, 0.1098], ["Th", "2i", 0.3726, 0.3268, 0.3921], ["P", "2i", 0.1124, 0.3522, 0.6413], ["P", "2i", 0.1196, 0.0784, 0.3687], ["P", "2i", 0.2347, 0.7459, 0.4952], ["P", "2i", 0.2485, 0.0133, 0.7432], ["P", "2i", 0.2662, 0.7224, 0.0204], ["P", "2i", 0.303, 0.469, 0.7463], ["P", "2i", 0.3768, 0.3744, 0.1231], ["P", "2i", 0.3969, 0.134, 0.8671], ["O", "2i", 0.0742, 0.4979, 0.3468], ["O", "2i", 0.0904, 0.7917, 0.5936], ["O", "2i", 0.0924, 0.2011, 0.7173], ["O", "2i", 0.1343, 0.0668, 0.267], ["O", "2i", 0.1296, 0.5945, 0.8004], ["O", "2i", 0.1291, 0.9003, 0.4232], ["O", "2i", 0.1549, 0.9243, 0.8179], ["O", "2i", 0.1616, 0.6765, 0.9708], ["O", "2i", 0.1653, 0.8834, 0.0684], ["O", "2i", 0.2013, 0.2873, 0.5461], ["O", "2i", 0.2197, 0.3574, 0.1021], ["O", "2i", 0.2246, 0.1769, 0.9417], ["O", "2i", 0.2438, 0.5886, 0.4671], ["O", "2i", 0.2544, 0.1226, 0.3934], ["O", "2i", 0.2592, 0.3863, 0.6745], ["O", "2i", 0.3568, 0.5665, 0.096], ["O", "2i", 0.3578, 0.9284, 0.6544], ["O", "2i", 0.3844, 0.0541, 0.7825], ["O", "2i", 0.4098, 0.745, 0.5042], ["O", "2i", 0.4097, 0.3063, 0.8143], ["O", "2i", 0.4137, 0.3222, 0.2207], ["O", "2i", 0.421, 0.9806, 0.1052], ["O", "2i", 0.445, 0.5276, 0.6896], ["O", "2i", 0.4432, 0.7341, 0.9504]], "relaxed_in": "r²SCAN", "starting_structure": "a calculated one from the Materials Project"}, "ground_state": {"method": "r²SCAN", "program": "dft", "energy_above_hull_meV_per_atom": 0, "band_gap_eV": 6.05, "band_gap_with_spin_orbit_eV": 5.95, "magnetic_order": "none"}, "notes_on_the_results": {"notes": ["The remaining notes are on the crystal's structure and ground state.", "The ground state's band edges weren't searched for again with spin–orbit coupling, so its gap with that may be too wide."], "on_the_method": {"known_error": "In our tests on 19 crystals other than halides to which it gave over 6 eV, HSE06 missed the measured gap, mostly an edge of absorption, by 0.65 eV on average, and was usually too narrow."}}, "run_times": {"this_property": ["HSE06 single point with band energies (68 atoms, 8 k-points, bands at 6 k-points): 55 s on 32 vCPUs (AMD EPYC).", "HSE06 single point (68 atoms, 4 k-points): 23 s on 32 vCPUs (AMD EPYC).", "HSE06+SOC single point (68 atoms, 4 k-points): 99 s on 32 vCPUs (AMD EPYC).", "Together these used 94 vCPU-minutes."]}}